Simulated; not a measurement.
{"formula": "DyMgSn", "space_group": "I4/mmm", "property": "Bader charges", "method": {"name": "r²SCAN, with Bader's analysis of the density", "program": "our DFT code", "known_error": "In our tests on ten compounds of lanthanides with 4f in the core, our DFT code's charge on the lanthanide was 0.03 to 0.08 e higher than VASP's, and no other element's differed by more."}, "notes": ["A Bader charge is not an oxidation state: in a salt it's usually smaller, and in an alloy it also counts how the atoms share the space.", "Our own script averages the atoms' charges, and gives any maximum of the density on a bond between two like atoms of a non-metal or metalloid to those atoms.", "Electrons between the atoms, as in an electride, count as an atom's unless the density has a maximum there.", "The values leave out spin–orbit coupling.", "The remaining notes are on the crystal's structure and ground state.", "Dy is calculated as trivalent, with its 4f electrons held in the core, so their moment and levels are left out. Its PAW file is pslibrary's, regenerated with an added f projector that was set by agreement with VASP.", "The ground state's values with spin–orbit coupling are our DFT code's without it, plus the changes that VASP finds in r²SCAN, since our DFT code can't add it with our PAW files that hold 4f electrons in the core."], "caution": "The crystal's structure or ground state is in some doubt; see the notes after the results.", "values": {"mean_charges_e": {"Dy": 1.41, "Mg": 1.15, "Sn": -2.52}, "mean_basin_volumes_Å3": {"Dy": 20.0, "Mg": 10.5, "Sn": 45.2}, "electrons_outside_the_atoms_per_formula_unit": 0.03}, "structure": {"cell": {"a": 4.382, "c": 15.848}, "sites": [["Dy", "4e", 0, 0, 0.1662], ["Mg", "4c", 0, 0.5, 0], ["Sn", "4e", 0, 0, 0.3637]], "relaxed_in": "r²SCAN", "starting_structure": "a calculated one from the Materials Project"}, "ground_state": {"method": "r²SCAN", "program": "our DFT code", "energy_above_hull_meV_per_atom": 0, "magnetic_order_without_4f_moments": "none"}, "notes_on_the_results": {"notes": ["The density has maxima away from the nuclei, whose 0.03 electrons per formula unit belong to no atom.", "The remaining notes are on the crystal's structure and ground state.", "Learned potentials relaxed some other structures of this formula and put them higher, and DFT didn't calculate them, so one may still be lower."]}, "run_times": {"this_property": ["Our DFT code, r²SCAN single point with Bader charges (6 atoms, 576 k-points): 11 s on 4 vCPUs (AMD EPYC)."]}}